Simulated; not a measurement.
{"title": "On HfF₄(100), GaCl₃ hands one Cl to one Hf atom, and leaves with one of the surface's halogen atoms", "sort": "barrier of a ligand exchange", "process": "A model of a step in thermal atomic layer etching. Materials and reagents are varied systematically, so this pair needn't be a known or workable etch.", "equation": "F* + GaCl₃ → Cl* + GaFCl₂", "notation": "A star marks what is bound to the surface. Each gas is the one written molecule, though some would condense or form dimers, as those of Al and Ga do strongly.", "surface": "HfF₄(100). The reacting atom is one of the top Hf atoms, chosen for its low coordination. It starts with 6 F as neighbours, of which 1 F is terminal. Only paths that hand the ligand to that atom were searched.", "series": [{"series": "On fluorides and fluorinated surfaces, GaCl₃ hands one Cl to a metal atom, and leaves with one of the surface's halogen atoms", "what_changes": "the surface", "here": "HfF₄(100)"}, {"series": "On surfaces of HfF₄, GaCl₃ hands one Cl to a metal atom, and leaves with one of the surface's halogen atoms", "what_changes": "the face or the site", "here": "HfF₄(100)"}, {"series": "On HfF₄(100), a reagent hands one Cl to one Hf atom, and leaves with one of the surface's halogen atoms", "what_changes": "the reagent", "here": "GaCl₃"}, {"series": "On HfF₄(100), MCl₃ hands one Cl to one Hf atom, and leaves with one of the surface's halogen atoms", "what_changes": "the central atom M", "here": "Ga"}, {"series": "On HfF₄(100), GaL₃ hands one L to one Hf atom, and leaves with one of the surface's halogen atoms", "what_changes": "the ligand L", "here": "Cl"}], "method": {"slab": "The slab was cut from the crystal, at r²SCAN+rVV10's lattice, as a stoichiometric and nonpolar one whose ending the learned potential PET-MAD chose. Both its sides were relaxed in r²SCAN+rVV10 before its lowest atoms were held. For this record DFT relaxed all but the 54 held atoms of the slab's 160 (Hf₃₂F₁₂₈), in a periodic cell of 12.51 by 12.51 Å at 104° (1.52 nm²) that is 30 Å high.", "dft": "Plane-wave PAW DFT, with a cutoff of 570 eV (around which the plane waves fade out), the Γ point alone, Gaussian smearing of 0.02 eV and a dipole correction. Each gas is one molecule in a box, at the same cutoff. Structures were converged on r²SCAN+rVV10's own forces, to 0.03 eV/Å unless a doubt says otherwise, by our optimiser, in which a learned potential only chooses the next point. Each energy is then a single point with a search for lower electronic states, magnetic ones included. The values in HSE06-D3(BJ), rev-vdW-DF2, RPBE and ωB97M-V are such single points on r²SCAN+rVV10's structures, and not those methods' own minima or saddles. RPBE has no dispersion term, so can put a state that dispersion binds, as it does a large adsorbed molecule, far too high.", "search": "Paths were searched with the potential PET-MAD (PET-MAD-S 1.6, learned from r²SCAN without spin), with D3(BJ) added. From 45 choices of reacting atoms it relaxed 224 poses with the bonds half made, tried to climb from 42 of them to saddles, and drove the bonds from 20 other starts, and found 32 paths, repeats included. The choices were of these sorts: Ga goes to a terminal F of the same Hf atom; Ga goes to a terminal F that isn't bonded to that Hf atom; Ga goes to a bridging F of the same Hf atom; Ga goes to a bridging F that isn't bonded to that Hf atom. 2 of the lowest paths were then tried in DFT. The record gives one that runs downhill from the gas if there is one, and otherwise the lowest, preferring those without side reactions. Each saddle has a negative curvature in DFT, and was followed down on both sides. A lower path, or another reaction altogether, may exist. Any barrier between the gas and the path's start wasn't searched for in DFT. Where a path's products lie above its saddle, it was ranked mostly by their energy in the potential. The potential also searched for deeper bound states, from about 30 starts in which the ligand had already passed. By the potential, none was deep enough for its rise to the products to exceed the path's largest.", "zero_point_terms": "They are harmonic, from the vibrations of 11 atoms at and around the reacting bonds, with all the others held.", "warnings": "The optimiser's points go through the program's interface for dynamics, which can warn of a trajectory's energy whenever the search jumps to an unrelated structure. A real change of electronic state at a given structure shows against its single point, and is then listed as a doubt."}, "known_errors": ["This sort missed our check against the temperatures at which chlorosilanes begin to exchange Cl for F on fluoride powders, which tests only an order. Over 14 cases, the path's highest point over the free reagent in r²SCAN+rVV10 put 16 of 22 like pairs (73%) in the measured order, where the mark was 75% and chance gives 50%. No other reagent or sort of surface was tested. Si(CH₃)₄, which doesn't react, lay above SiCl₄ on 5 of the 5 fluorides that have both values, where the mark was 5 of 6. No single step's measured barrier was found.", "A search with twice the effort and another seed led DFT to a highest saddle or a product over 0.1 eV lower in 8 of 28 repeated cases (by up to 1.19 eV), and to another sort of outcome in 3. On bare oxides alone, it found a lower one in 4 of 7. A finer k-mesh changed 14 cases' energies by 0.003 eV on average (0.4% of their mean size), and by at most 0.01.", "Molecules and crystals passed our check of the changes between like cases, against measured or tabulated enthalpies, which include the vibrations that these energies lack. r²SCAN+rVV10's mean errors, with their shares of the enthalpies' mean size, were 0.17 eV (5%) for 19 sublimations of halides, 0.10 eV (9%) for 13 gaseous dimers and adducts, 0.31 eV (33%) for 9 gas reactions that each exchange two to four F for Cl (half of it from InF₃ alone) and 0.33 eV (35%) for 4 reactions that form gaseous acetylacetonates. In the first two groups its values mostly lie above the enthalpies. On r²SCAN+rVV10's structures the four shares were 4, 8, 50 and 52% in HSE06-D3(BJ); 11, 10, 39 and 46% in rev-vdW-DF2; 43, 42, 41 and 53% in RPBE; 4, 5, 35 and 24% in ωB97M-V.", "Energies are electronic ones, extrapolated to no smearing, with no zero-point, thermal or entropy terms and no spin–orbit coupling. They hold for this slab and coverage, and the slab's size wasn't varied for this case."], "reacting_bonds": {"site_and_mechanism": "Ga goes to a terminal F of the same Hf atom", "bonds_to_form": ["Cl163–Hf30", "Ga161–F148"], "bonds_to_break": ["Ga161–Cl163"], "bonds_free_to_break_or_stay": ["F148–Hf30"]}, "outcome": "One saddle was found on the path. The step's largest rise is from the adsorbed complex to the products apart.", "values": [{"quantity": "barrier", "definition": "The energy of the saddle less that of the adsorbed complex. The path itself starts 0.24 eV above the latter, and no barrier between those two was calculated.", "eV": {"r²SCAN+rVV10": 0.45, "HSE06-D3(BJ)": 0.49, "rev-vdW-DF2": 0.46, "RPBE": 0.54, "ωB97M-V": 0.43}, "agreement": "The slab's 4 methods with dispersion span 0.06 eV, or 13% of r²SCAN+rVV10's value.", "zero_point_term_to_add_eV": {"r²SCAN+rVV10": -0.01}}, {"quantity": "saddle's energy from the gas", "definition": "The energy of the saddle less that of the reactants apart. It's negative where the saddle lies below the gas's level.", "eV": {"r²SCAN+rVV10": -0.92, "HSE06-D3(BJ)": -0.77, "rev-vdW-DF2": -0.52, "RPBE": 0.58, "ωB97M-V": -0.93}, "agreement": "The slab's 4 methods with dispersion agree on the sign, and span 0.41 eV, or 45% of r²SCAN+rVV10's value. RPBE, without dispersion, has the opposite sign to r²SCAN+rVV10.", "zero_point_term_to_add_eV": {"r²SCAN+rVV10": 0.03}}, {"quantity": "reverse barrier", "definition": "The energy of the saddle less that of the path's end.", "eV": {"r²SCAN+rVV10": 0.08, "HSE06-D3(BJ)": 0.12, "rev-vdW-DF2": 0.05, "RPBE": 0.09, "ωB97M-V": 0.08}, "agreement": "The slab's 4 methods with dispersion span 0.07 eV.", "zero_point_term_to_add_eV": {"r²SCAN+rVV10": -0.01}}, {"quantity": "largest rise", "definition": "Each method's own largest rise from one state to a later one, between the reactants and the products, among the states that it calculated. In r²SCAN+rVV10 it's from the adsorbed complex to the products apart.", "eV": {"r²SCAN+rVV10": 1.96, "HSE06-D3(BJ)": 1.83, "rev-vdW-DF2": 1.57, "RPBE": 0.69, "ωB97M-V": 1.95}, "agreement": "The slab's 4 methods with dispersion span 0.39 eV, or 20% of r²SCAN+rVV10's value.", "zero_point_term_to_add_eV": {"r²SCAN+rVV10": -0.04}}, {"quantity": "adsorption energy", "definition": "The energy of the adsorbed complex less that of the reactants apart. It's negative where the gas binds. That state is a chemically bound adduct, with Ga161–F141 formed. Only places near the reacting sites were searched.", "eV": {"r²SCAN+rVV10": -1.37, "HSE06-D3(BJ)": -1.26, "rev-vdW-DF2": -0.98, "RPBE": 0.05, "ωB97M-V": -1.36}, "agreement": "The slab's 4 methods with dispersion agree on the sign, and span 0.39 eV, or 28% of r²SCAN+rVV10's value. RPBE, without dispersion, has the opposite sign to r²SCAN+rVV10.", "zero_point_term_to_add_eV": {"r²SCAN+rVV10": 0.04}}, {"quantity": "reaction energy", "definition": "The energy of the products apart less that of the reactants apart. It's negative where the step releases energy. The surface after was relaxed from this path's end, and may not be in its lowest form.", "eV": {"r²SCAN+rVV10": 0.59, "HSE06-D3(BJ)": 0.57, "rev-vdW-DF2": 0.59, "RPBE": 0.69, "ωB97M-V": 0.59}, "agreement": "The slab's 4 methods with dispersion agree on the sign, and span 0.02 eV, or 3% of r²SCAN+rVV10's value. RPBE, without dispersion, has the same sign as r²SCAN+rVV10.", "zero_point_term_to_add_eV": {"r²SCAN+rVV10": 0.0}}, {"quantity": "reaction energy before anything leaves", "definition": "The energy of the path's end less that of the reactants apart.", "eV": {"r²SCAN+rVV10": -1.01, "HSE06-D3(BJ)": -0.89, "rev-vdW-DF2": -0.57, "RPBE": 0.5, "ωB97M-V": -1.0}, "agreement": "The slab's 4 methods with dispersion agree on the sign, and span 0.44 eV, or 44% of r²SCAN+rVV10's value. RPBE, without dispersion, has the opposite sign to r²SCAN+rVV10.", "zero_point_term_to_add_eV": {"r²SCAN+rVV10": 0.04}}, {"quantity": "desorption energy of what leaves", "definition": "The energy of the products apart less that of the path's end. It includes the surface's relaxation afterwards, and no barrier to it was searched for.", "eV": {"r²SCAN+rVV10": 1.59, "HSE06-D3(BJ)": 1.47, "rev-vdW-DF2": 1.17, "RPBE": 0.19, "ωB97M-V": 1.59}, "agreement": "The slab's 4 methods with dispersion agree on the sign, and span 0.42 eV, or 26% of r²SCAN+rVV10's value. RPBE, without dispersion, has the same sign as r²SCAN+rVV10.", "zero_point_term_to_add_eV": {"r²SCAN+rVV10": -0.04}}], "rate_constants": {"about": "log₁₀ of rates in s⁻¹ over one saddle at one site, by harmonic transition-state theory. Each takes its method's energies, and r²SCAN+rVV10's quantum vibrations of the atoms that the zero-point terms cover, with those under 50 cm⁻¹ raised to that. The spread is that of the methods with dispersion. It isn't the whole error, since tunnelling, other paths, anharmonic motion and the other atoms' entropy are left out. None is given where a barrier is too low for the theory, or from a molecule that the method binds by under 3kT. They haven't been checked against measurements, and aren't rates of growth or etching.", "tables": [{"of": "From the gas over the saddle. It's for a free site and an ideal gas at 1 Torr, and holds while adsorbed molecules mostly desorb again. None is given where they would mostly fill the site. The products lie above this saddle, so the whole step can be far slower.", "rates": [{"celsius": 250, "log10_per_second": {"r²SCAN+rVV10": null, "HSE06-D3(BJ)": null, "rev-vdW-DF2": 4.2, "RPBE": -6.5, "ωB97M-V": null}}, {"celsius": 350, "log10_per_second": {"r²SCAN+rVV10": null, "HSE06-D3(BJ)": null, "rev-vdW-DF2": 3.5, "RPBE": -5.4, "ωB97M-V": null}}]}, {"of": "From the adsorbed complex over the saddle. The molecule can desorb instead, so this doesn't rank gases by how readily they react. The products lie above this saddle, so the whole step can be far slower.", "rates": [{"celsius": 150, "log10_per_second": {"r²SCAN+rVV10": 6.8, "HSE06-D3(BJ)": 6.3, "rev-vdW-DF2": 6.7, "RPBE": null, "ωB97M-V": 7.0}, "spread_in_decades": 0.7}, {"celsius": 250, "log10_per_second": {"r²SCAN+rVV10": 7.8, "HSE06-D3(BJ)": 7.4, "rev-vdW-DF2": 7.7, "RPBE": null, "ωB97M-V": 7.9}, "spread_in_decades": 0.5}, {"celsius": 350, "log10_per_second": {"r²SCAN+rVV10": 8.5, "HSE06-D3(BJ)": 8.2, "rev-vdW-DF2": 8.4, "RPBE": null, "ωB97M-V": 8.6}, "spread_in_decades": 0.4}]}, {"of": "Backwards from the path's end over the saddle. The molecule can desorb instead, so this doesn't rank gases by how readily they react.", "rates": [{"celsius": 150, "log10_per_second": {"r²SCAN+rVV10": 11.3, "HSE06-D3(BJ)": 10.9, "rev-vdW-DF2": 11.7, "RPBE": 11.3, "ωB97M-V": 11.4}, "spread_in_decades": 0.8}, {"celsius": 250, "log10_per_second": {"r²SCAN+rVV10": 11.5, "HSE06-D3(BJ)": 11.1, "rev-vdW-DF2": 11.8, "RPBE": 11.5, "ωB97M-V": 11.5}, "spread_in_decades": 0.7}, {"celsius": 350, "log10_per_second": {"r²SCAN+rVV10": 11.6, "HSE06-D3(BJ)": 11.3, "rev-vdW-DF2": 11.9, "RPBE": null, "ωB97M-V": 11.7}, "spread_in_decades": 0.6}]}]}, "notes": ["The bond Ga161–F148 is already made at the path's start, so the reagent is chemically bound there, and any barrier to that bond's forming is unknown."], "states": {"about": "All of these are r²SCAN+rVV10's, unless a key names another method. An atom's number is its place in the cell, and a bonded neighbour is any atom within about 1.3 times the sum of the covalent radii, which at a saddle can be a mere contact. Energies count from the surface before the step, with any arriving gas far away. An imaginary wavenumber is from DFT's curvature along a direction that the optimiser's model gave, so its size is a lower limit. A slab's gap and edges are those of the whole thin slab at its k-points, surface states and underside included, so they aren't the material's own. Where a molecule has no bound empty level, its LUMO is a state of its box. The dipole is the whole cell's, and is positive where its positive end is on top.", "in_order": [{"state": "the surface before the step", "is": "a minimum", "lengths_Å": {"F148–Hf30": 1.87}, "bonded_neighbours_Å": {"Hf30": "F148 1.87, F128 2.01, F134 2.02, F117 2.02, F139 2.04, F109 2.11", "F148": "Hf30 1.87"}, "bader_charges_e": {"Hf30": 2.91, "F148": -0.66}, "gap_eV": {"r²SCAN+rVV10": 6.04, "HSE06-D3(BJ)": 7.61}, "band_edges_from_the_vacuum_eV": {"r²SCAN+rVV10": {"highest_filled": -10.82, "lowest_empty": -4.78}, "HSE06-D3(BJ)": {"highest_filled": -11.98, "lowest_empty": -4.38}}, "dipole_e_Å": 0.0}, {"state": "the arriving gas", "is": "a molecule of GaCl₃", "lengths_Å": {"Ga161–Cl163": 2.1}, "bonded_neighbours_Å": {"Ga161": "Cl164 2.10, Cl163 2.10, Cl162 2.10", "Cl163": "Ga161 2.10"}, "bader_charges_e": {"Ga161": 1.61, "Cl163": -0.54}, "homo_lumo_gap_eV": {"r²SCAN+rVV10": 5.66, "HSE06-D3(BJ)": 6.6}}, {"state": "the adsorbed complex", "is": "a minimum off the path, the lowest that was found with the gas whole, which may lie at another site", "energy_eV": -1.37, "lengths_Å": {"Ga161–Cl163": 2.26, "Ga161–F141": 1.97, "Cl163–Hf30": 2.7}, "bonded_neighbours_Å": {"Hf30": "F148 1.87, F117 2.06, F134 2.06, F128 2.08, F139 2.08, F109 2.10, Cl163 2.70", "F141": "Ga161 1.97, Hf21 2.01", "Ga161": "F141 1.97, Cl162 2.09, Cl164 2.10, Cl163 2.26", "Cl163": "Ga161 2.26, Hf30 2.70"}, "bader_charges_e": {"Hf30": 2.89, "F141": -0.75, "Ga161": 1.73, "Cl163": -0.6, "sum over the atoms from the gas": 0.07}, "gap_eV": {"r²SCAN+rVV10": 4.11, "HSE06-D3(BJ)": 5.2}, "dipole_e_Å": 0.09, "other_bonds_since_the_reactants": "F141–Ga161 formed"}, {"state": "the path's start", "is": "a minimum", "energy_eV": -1.13, "lengths_Å": {"Cl163–Hf30": 2.58, "Ga161–F148": 1.95, "Ga161–Cl163": 2.3, "F148–Hf30": 2.07}}, {"state": "the saddle", "is": "a saddle", "energy_eV": -0.92, "lengths_Å": {"Cl163–Hf30": 2.43, "Ga161–F148": 1.9, "Ga161–Cl163": 2.7, "F148–Hf30": 2.13}, "angles_deg": {"Ga161–Cl163–Hf30": 89, "F148–Hf30–Cl163": 73, "Cl163–Ga161–F148": 70, "Hf30–F148–Ga161": 127}, "imaginary_wavenumber_per_cm": 69, "bonded_neighbours_Å": {"Hf30": "F134 2.02, F117 2.03, F128 2.06, F139 2.09, F148 2.13, F109 2.13, Cl163 2.43", "F148": "Ga161 1.90, Hf30 2.13", "Ga161": "F148 1.90, F150 2.25, Cl164 2.09, Cl162 2.09, Cl163 2.70", "Cl163": "Hf30 2.43, Ga161 2.70"}, "bader_charges_e": {"Hf30": 2.88, "F148": -0.75, "Ga161": 1.79, "Cl163": -0.61}, "gap_eV": {"r²SCAN+rVV10": 3.77, "HSE06-D3(BJ)": 4.87}, "dipole_e_Å": -0.02, "other_bonds_since_the_reactants": "F150–Ga161 formed"}, {"state": "the path's end", "is": "a minimum", "energy_eV": -1.01, "lengths_Å": {"Cl163–Hf30": 2.34, "Ga161–F148": 1.9, "Ga161–Cl163": 3.73, "F148–Hf30": 2.12}, "bonded_neighbours_Å": {"Hf30": "F134 2.04, F117 2.05, F128 2.08, F148 2.12, F109 2.12, F139 2.13, Cl163 2.34", "F148": "Ga161 1.90, Hf30 2.12", "Ga161": "F148 1.90, F150 1.97, Cl164 2.08, Cl162 2.09", "Cl163": "Hf30 2.34"}, "bader_charges_e": {"Hf30": 2.86, "F148": -0.76, "Ga161": 1.83, "Cl163": -0.59}, "gap_eV": {"r²SCAN+rVV10": 3.92, "HSE06-D3(BJ)": 5.01}, "dipole_e_Å": -0.01, "other_bonds_since_the_reactants": "F150–Ga161 formed"}, {"state": "the surface after the step", "is": "a minimum", "lengths_Å": {"Cl163–Hf30": 2.3}, "bonded_neighbours_Å": {"Hf30": "F128 2.00, F134 2.02, F117 2.02, F139 2.04, F109 2.11, Cl163 2.30", "Cl163": "Hf30 2.30"}, "bader_charges_e": {"Hf30": 2.82, "Cl163": -0.57}, "gap_eV": {"r²SCAN+rVV10": 4.68, "HSE06-D3(BJ)": 5.77}, "band_edges_from_the_vacuum_eV": {"r²SCAN+rVV10": {"highest_filled": -9.41, "lowest_empty": -4.73}, "HSE06-D3(BJ)": {"highest_filled": -10.09, "lowest_empty": -4.32}}, "dipole_e_Å": 0.04}, {"state": "the leaving gas", "is": "a molecule of GaCl₂F", "lengths_Å": {"Ga161–F148": 1.73}, "bonded_neighbours_Å": {"F148": "Ga161 1.73", "Ga161": "F148 1.73, Cl164 2.09, Cl162 2.09"}, "bader_charges_e": {"F148": -0.7, "Ga161": 1.76}, "homo_lumo_gap_eV": {"r²SCAN+rVV10": 5.86, "HSE06-D3(BJ)": 6.82}}]}, "structures": {"about": "Positions in Å of the reacting groups and the atoms that hold them, with the vacuum along +z. The minima and saddles are r²SCAN+rVV10's. The slab is periodic in its plane, so two bonded atoms may be printed a cell apart.", "the path's start": "Hf30 4.17 6.53 17.87; F109 5.40 5.96 16.31; F117 3.96 4.53 18.15; F128 5.89 7.58 18.17; F134 3.65 8.35 17.17; F139 2.88 6.09 16.32; F148 2.31 6.69 18.78; F150 -0.91 8.19 18.85; Ga161 2.31 6.60 20.72; Cl162 1.69 8.46 21.43; Cl163 4.58 6.49 20.41; Cl164 1.58 4.75 21.38", "the saddle": "Hf30 4.09 6.55 17.90; F109 5.44 5.97 16.36; F117 3.92 4.55 18.14; F128 5.88 7.50 18.25; F134 3.70 8.36 17.09; F139 2.92 6.08 16.24; F148 2.05 6.83 18.41; F150 -0.44 7.71 18.86; Ga161 1.32 7.12 20.14; Cl162 1.29 8.98 21.10; Cl163 3.98 6.72 20.33; Cl164 0.52 5.34 20.89", "the path's end": "Hf30 4.14 6.54 17.94; F109 5.47 5.96 16.39; F117 3.91 4.51 18.05; F128 5.82 7.77 18.03; F134 3.55 8.33 17.17; F139 2.88 6.05 16.29; F148 2.16 6.76 18.67; F150 -0.45 7.67 18.89; Ga161 0.96 7.05 20.11; Cl162 1.48 8.74 21.21; Cl163 4.62 6.35 20.23; Cl164 0.27 5.23 20.86"}, "run_times": ["search for a molecule's low forms with the learned potential OrbMol-v2, 2 runs (4 atoms): 10 to 20 s each on 8 vCPUs (AMD EPYC, Intel Xeon).", "search for the step's paths with the learned potential PET-MAD and D3(BJ) (164 atoms): 10,153 s on 16 vCPUs (AMD EPYC).", "r²SCAN+rVV10 relaxation, with the learned potential PET-MAD choosing the steps, 10 runs (160 to 164 atoms): 63 to 276 s each on 16 vCPUs (AMD EPYC, Intel Xeon).", "r²SCAN+rVV10 single point, with a search for lower electronic states, 13 runs (160 to 164 atoms): 126 to 919 s each on 16 vCPUs (AMD EPYC, Intel Xeon).", "r²SCAN+rVV10 relaxation of a molecule in the DFT code, with the learned potential PET-MAD choosing the steps, 3 runs (4 atoms): 20 to 40 s each on 8 vCPUs (AMD EPYC, Intel Xeon).", "r²SCAN+rVV10 single point of a molecule in the DFT code, with a search for lower electronic states, 5 runs (4 atoms): 28 to 58 s each on 8 vCPUs (AMD EPYC, AMD EPYC 9755, Intel Xeon).", "r²SCAN+rVV10 search for saddles and their ends in the DFT code, with the learned potential PET-MAD choosing the steps (164 atoms): 1,411 s on 16 vCPUs (Intel Xeon).", "rev-vdW-DF2 single point of a molecule in the DFT code, with a search for lower electronic states, 4 runs (4 atoms): 19 to 31 s each on 8 vCPUs (AMD EPYC, AMD EPYC 9755, Intel Xeon).", "RPBE single point of a molecule in the DFT code, with a search for lower electronic states, 4 runs (4 atoms): 11 to 14 s each on 8 vCPUs (AMD EPYC, Intel Xeon).", "HSE06-D3(BJ) single point of a molecule in the DFT code, with a search for lower electronic states, 4 runs (4 atoms): 22 to 34 s each on 8 vCPUs (AMD EPYC).", "ωB97M-V single point of a molecule in the DFT code, with a search for lower electronic states, 4 runs (4 atoms): 53 to 76 s each on 8 vCPUs (AMD EPYC, AMD EPYC 9755, Intel Xeon).", "rev-vdW-DF2 single point, with a search for lower electronic states, 3 runs (160 atoms): 73 to 95 s each on 16 vCPUs (AMD EPYC).", "RPBE single point, with a search for lower electronic states, 3 runs (160 atoms): 57 to 61 s each on 16 vCPUs (AMD EPYC).", "HSE06-D3(BJ) single point, with a search for lower electronic states (160 atoms): 26 s on one H100.", "ωB97M-V single point, with a search for lower electronic states, 3 runs (160 atoms): 65 to 73 s each on one H200.", "rev-vdW-DF2 single points on 4 structures in the DFT code, with a search for lower electronic states (164 atoms): 321 s on 16 vCPUs (AMD EPYC).", "RPBE single points on 4 structures in the DFT code, with a search for lower electronic states (164 atoms): 538 s on 16 vCPUs (AMD EPYC 9755).", "HSE06-D3(BJ) single points on 4 structures in the DFT code, with a search for lower electronic states (164 atoms): 3,828 s on 16 vCPUs (Intel Xeon).", "ωB97M-V single points on 4 structures in the DFT code, with a search for lower electronic states (164 atoms): 15,038 s on 16 vCPUs (AMD EPYC).", "r²SCAN+rVV10 force constants by finite differences in the DFT code, 5 runs (160 to 164 atoms): 487 to 3,730 s each on 16 vCPUs (AMD EPYC, AMD EPYC 9755, Intel Xeon).", "r²SCAN+rVV10 force constants by finite differences in the DFT code, 2 runs (4 atoms): 115 to 149 s each on 8 vCPUs (AMD EPYC, AMD EPYC 9755).", "search for bound states with the learned potential PET-MAD and D3(BJ) (164 atoms): 335 s on 16 vCPUs (Intel Xeon).", "HSE06-D3(BJ) single point, with a search for lower electronic states, 2 runs (160 atoms): 26 to 29 s each on one H200.", "search for low forms with the learned potential PET-MAD and D3(BJ) (160 atoms): 2,476 s on 16 vCPUs (AMD EPYC).", "r²SCAN+rVV10 relaxation of a molecule in the DFT code, with the learned potential OrbMol-v2 choosing the steps, 2 runs (4 atoms): 14 to 19 s each on 16 vCPUs (AMD EPYC)."]}